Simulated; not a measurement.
{"formula": "Nb3SBr7", "space_group": "P3m1", "property": "phonon spectrum", "method": {"name": "harmonic phonons by finite displacements in r²SCAN+rVV10", "program": "The DFT code for the forces and phonopy 4.13 for the interpolation, with our own scripts for the force constants and sums", "known_error": "In our tests of r²SCAN on insulators without moments, the highest optical frequency at Γ, without any longitudinal shift, was typically 1.3% from the measured one (91 crystals) and the entropy at 298 K 1.2% (62), with nine in ten within about 6 and 4%, but one soft polar mode was 30% too low."}, "notes": ["The force constants are from frozen waves at 4 distinct wavevectors, on a superlattice that is at least 12 Å across.", "The LO–TO splitting is from Born charges and ε∞ found by perturbation theory with r²SCAN.", "The optical frequencies at Γ are without the shift of the longitudinal modes.", "The sums over the modes are given whether or not the crystal survives to each temperature, and leave out anharmonicity and thermal expansion.", "An instability between the calculated wavevectors could be missed, as could a weak one to a uniform strain.", "The Debye temperature is that of a Debye spectrum with the same mean frequency, and can lie far from the usual one, which rests on the sound waves.", "The dispersion's lines are in the reciprocal axes of the conventional cell, and run from Γ up to the wave that doubles the primitive cell. A point with * is interpolated, which is least sure for the lowest branches, and can make a real mode imaginary. At ζ = 0 the longitudinal modes have their shift for that direction."], "caution": "Some of these results are doubtful; see the notes after them.", "structure": {"cell": {"a": 7.114, "c": 6.32}, "sites": [["Nb", "3d", 0.1347, 0.8653, 0], ["S", "1a", 0, 0, 0.2729], ["Br", "1b", "1/3", "2/3", 0.7775], ["Br", "3d", 0.5017, 0.4983, 0.2283], ["Br", "3d", 0.8308, 0.1692, 0.7324]], "relaxed_in": "r²SCAN+rVV10", "starting_structure": "a calculated one from the Materials Project"}, "values": {"has_imaginary_modes": false, "highest_frequency_cm-1": 439, "optical_frequencies_at_gamma_cm-1": [71, 71, 90, 95, 95, 119, 119, 119, 130, 130, 141, 143, 143, 154, 154, 158, 158, 179, 187, 187, 220, 220, 220, 246, 272, 272, 285, 348, 348, 437], "highest_longitudinal_frequency_at_gamma_cm-1": 438, "frequencies_at_zone_boundary_cm-1": {"A": [23, 23, 47, 72, 72, 87, 87, 87, 115, 117, 117, 130, 132, 142, 144, 144, 155, 155, 158, 158, 177, 190, 190, 220, 221, 221, 246, 272, 272, 286, 348, 348, 439], "M": [47, 56, 63, 73, 76, 94, 96, 102, 110, 110, 116, 121, 134, 136, 142, 143, 150, 156, 156, 165, 168, 182, 196, 220, 239, 239, 245, 253, 273, 276, 346, 351, 433], "L": [56, 58, 64, 72, 76, 93, 98, 99, 106, 113, 114, 118, 132, 136, 143, 143, 149, 156, 156, 166, 170, 183, 192, 220, 237, 239, 245, 256, 265, 276, 346, 351, 434]}, "dispersion_cm-1": {"(ζ, 0, 0)": {"ζ = 0": [0, 0, 0, 71, 72, 90, 95, 95, 119, 119, 120, 130, 131, 141, 143, 143, 154, 155, 158, 160, 179, 187, 198, 220, 220, 232, 246, 272, 272, 285, 348, 348, 437], "ζ = 1/4*": [22, 34, 58, 71, 77, 87, 96, 97, 110, 114, 118, 129, 134, 138, 141, 144, 152, 157, 157, 161, 174, 185, 197, 220, 227, 236, 244, 265, 272, 282, 347, 350, 435], "ζ = 1/2": [47, 56, 63, 73, 76, 94, 96, 102, 110, 110, 116, 121, 134, 136, 142, 143, 150, 156, 156, 165, 168, 182, 196, 220, 239, 239, 245, 253, 273, 276, 346, 351, 433]}, "(ζ, ζ, 0)": {"ζ = 0": [0, 0, 0, 71, 72, 90, 95, 95, 119, 119, 120, 130, 131, 141, 143, 143, 154, 155, 158, 160, 179, 187, 198, 220, 220, 232, 246, 272, 272, 285, 348, 348, 437], "ζ = 1/3*": [53, 62, 67, 73, 77, 91, 96, 99, 110, 113, 116, 121, 125, 137, 144, 144, 148, 154, 162, 163, 167, 186, 190, 233, 234, 237, 239, 261, 270, 272, 347, 351, 432], "ζ = 1/2": [47, 56, 63, 73, 76, 94, 96, 102, 110, 110, 116, 121, 134, 136, 142, 143, 150, 156, 156, 165, 168, 182, 196, 220, 239, 239, 245, 253, 273, 276, 346, 351, 433]}, "(0, 0, ζ)": {"ζ = 0": [0, 0, 0, 71, 71, 90, 95, 95, 119, 119, 119, 130, 131, 141, 143, 143, 154, 154, 158, 158, 179, 187, 187, 220, 220, 220, 247, 272, 272, 289, 348, 348, 438], "ζ = 1/4*": [16, 16, 32, 71, 71, 88, 91, 91, 117, 118, 118, 131, 131, 141, 144, 144, 155, 155, 158, 158, 178, 189, 189, 220, 220, 220, 246, 272, 272, 288, 348, 348, 439], "ζ = 1/2": [23, 23, 47, 72, 72, 87, 87, 87, 115, 117, 117, 130, 132, 142, 144, 144, 155, 155, 158, 158, 177, 190, 190, 220, 221, 221, 246, 272, 272, 286, 348, 348, 439]}}, "density_of_states": {"bin_width_cm-1": 25, "percent_of_modes": [1, 4, 8, 12, 11, 15, 13, 6, 3, 9, 7, 2, 0, 4, 2, 0, 0, 3]}, "mean_frequency_cm-1": 171, "mean_frequency_by_element_cm-1": {"Nb": 205, "S": 320, "Br": 135}, "debye_temperature_of_the_mean_frequency_K": 328, "widest_gap_cm-1": 81, "branch_groups": [{"branches": 23, "range_cm-1": [0, 198], "kinetic_energy_percent": {"Br": 81, "Nb": 17}}, {"branches": 4, "range_cm-1": [220, 247], "kinetic_energy_percent": {"Nb": 61, "Br": 34}}, {"branches": 3, "range_cm-1": [253, 289], "kinetic_energy_percent": {"Nb": 63, "Br": 35}}, {"branches": 2, "range_cm-1": [346, 351], "kinetic_energy_percent": {"S": 68, "Nb": 31}}, {"branches": 1, "range_cm-1": [432, 439], "kinetic_energy_percent": {"S": 79, "Nb": 21}}], "zero_point_energy_meV_per_atom": 31.8, "vibrational_free_energy_meV_per_atom": {"50 K": 31, "100 K": 27, "200 K": 7, "298 K": -23, "600 K": -160, "1000 K": -400}, "vibrational_entropy_J_per_K_mol_atoms": {"50 K": 4.0, "100 K": 12.2, "200 K": 25.3, "298 K": 34.3, "600 K": 51.1, "1000 K": 63.7}, "isochoric_heat_capacity_J_per_K_mol_atoms": {"50 K": 7.7, "100 K": 15.7, "200 K": 21.6, "298 K": 23.3, "600 K": 24.5, "1000 K": 24.8}, "isochoric_specific_heat_at_298_K_J_per_g_K": 0.294, "mean_on_site_force_constant_N_per_m": {"Nb": 274, "S": 216, "Br": 101}, "rms_displacement_along_one_axis_at_298_K_Å": {"Nb": 0.088, "S": 0.095, "Br": 0.106}, "rms_displacement_along_one_axis_at_0_K_Å": {"Nb": 0.036, "S": 0.047, "Br": 0.044}, "rms_displacement_by_axis_at_298_K_Å": {"Nb": {"c": 0.102, "perpendicular to c": 0.08}, "S": {"c": 0.099, "perpendicular to c": 0.093}, "Br": {"c": 0.118, "perpendicular to c": 0.1}}}, "ground_state": {"method": "r²SCAN+rVV10", "program": "dft", "energy_above_hull_meV_per_atom": 0, "magnetic_order": "none"}, "notes_on_the_results": {"notes": ["The zone's boundary is listed only where a wave doubles the cell. The softest mode there has 64% of its kinetic energy on Br and 33% on Nb, and moves the atoms mostly perpendicular to c.", "The displacements are rough, since they rest on long waves that slide layers, chains or molecules past one another.", "The remaining notes are on the crystal's structure and ground state.", "At its size, the gap in r²SCAN+rVV10 is typically 20 to 40% too narrow, by our tests, and can be under half the real one."]}, "run_times": {"this_property": ["r²SCAN+rVV10 single point, 63 runs: from 15 s (11 atoms, 216 k-points) to 44 s (22 atoms, 108 k-points) on 16 vCPUs (AMD EPYC), summing to 32 min.", "r²SCAN DFPT permittivity and Born charges with their ground state (11 atoms, 5×5×5 k-mesh, further k-points of its own for the field's response): 13 s on 16 vCPUs (AMD EPYC).", "phonopy, phonon spectrum and thermal properties from given force constants (11 atoms): 4 s on 4 vCPUs (AMD EPYC).", "phonopy, phonon density of states from given force constants (11 atoms): 3 s on 4 vCPUs (AMD EPYC).", "phonopy, phonon dispersion from given force constants (11 atoms): 4 s on 4 vCPUs (AMD EPYC).", "Together these used 8.5 vCPU-hours."]}}